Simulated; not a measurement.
{"material": "amorphous SiO₂/largely crystalline HfO₂ with an oxide layer of 50% Ge and 50% V, at 3.6×10¹⁴ cations/cm²", "family": "thinner and thicker dipole layers between amorphous silica and largely crystalline hafnia", "design": {"dopant": "V", "codopant": "Ge", "share": 50, "cations": 4}, "added_cations_1e14_per_cm2": {"Ge": 1.81, "V": 1.81}, "method": "Learned potentials made this structure. NEP89 quenched the two films, and PET-MAD relaxed them, and then, with every mass set to 25 u, melted the middle of the stack at 5000 K, held it at 3200 K for 4.5 ps, cooled it to 1400 K in 9 ps and then to 100 K, and relaxed it. r²SCAN at 500 eV (PAW, Γ point, dipole correction) then relaxed it for up to 12 steps, towards 0.12 eV/Å. Atoms tagged 0 stayed where the potentials put them, and those tagged 2 moved as one body. The undoped stacks' and crystalline oxides' values were calculated beforehand in the DFT code, with the same PAW files. A threshold shift is the vacuum step of a blank, which is the same stack with a layer of HfO₂, less this stack's. The blank's layer has as many cations as this one. What HSE06 adds to the blank is taken from a blank with eight. No cell was tested for whether bonds still join the silica to the hafnia.", "check_against_measurements": "At this dose the method failed its check. With La, Al and Y, mean shifts from the blank were 0.165 V off, where predicting no shift gives 0.166, though the three came out in the measured order. From the stack with no layer, which wasn't the check's zero, they were 0.05 V off. The measured values were interpolated or scaled from other doses, and the other elements and quantities are unchecked at this one. No measured shift was compared for Ge. No measured shift was compared for V.", "limits": "There is no silicon channel, gate metal or fixed charge, and the layer was put at the interface by hand. The potentials have no explicit long-range electrostatics. PET-MAD's energies favour large dipoles more than r²SCAN's do, so it probably exaggerates differences between layers. The slab's free faces can set its gap. The melt's height is fixed by an assumed volume for each oxide, which the added thickness mostly repeats.", "note": "This is one small glass. Its step scatters from glass to glass by 0.6 to 1.2 V, depending on the layer, so only the mean of many is a prediction. A state's shares are as the DFT code divides it among the atoms, and another division would give other shares.", "zero_of_the_shifts": "The blank only adds HfO₂ to HfO₂, which should shift nothing, yet its vacuum step lies 0.21 ± 0.05 V from that of the stack with no layer, for an unknown cause. So the zero of these shifts is unsure by about that much, and those from the blank were mostly more negative than the measured ones. This layer's mean shift is negative from the blank and positive from the stack with no layer, so the calculation doesn't show which way it moves a threshold.", "threshold_shift_of_all_cells_V": {"mean": -0.14, "standard_error": 0.072, "cells": 121, "mean_from_the_stack_with_no_layer": 0.063}, "r2SCAN": {"vacuum_step_hafnia_less_silica_eV": -1.764, "slab_gap_eV": 2.537, "highest_filled_state_shares": {"O": 0.95, "Si": 0.01, "Hf": 0.04, "Ge": 0.0, "V": 0.01}, "lowest_empty_state_shares": {"O": 0.24, "Si": 0.0, "Hf": 0.03, "Ge": 0.02, "V": 0.71}, "threshold_shift_V": 0.032, "largest_force_left_eV_per_angstrom": 0.058, "dopants": {"Ge": {"effective_coordination_number": 4.38, "oxygen_bond_angstrom": 1.798, "share_of_its_oxygens_on_Si": 0.22, "share_of_its_oxygens_on_Hf": 0.78}, "V": {"effective_coordination_number": 3.79, "oxygen_bond_angstrom": 1.724, "share_of_its_oxygens_on_Si": 0.0, "share_of_its_oxygens_on_Hf": 0.89}}, "Si_O_Si_bridges": 44, "oxygens_on_one_Si": 8, "O_O_bonds": 0}, "structure_from_the_learned_potentials": {"cell_angstrom": [10.5, 10.5, 28.0], "elements": "O O O O Si O O Si Si Si O O Si O O O O Si Si O O O O O Si Si O Si O O O O O Si Si Si O Si Si Si Si O O O O O O Si O O O O O O O O O O Si Si Si O O Si O O Si O O O Si O O O O O Hf O O Hf O O O O Hf O O O O O O O Hf O Hf O Hf O O Hf O O Hf Hf Hf Hf O Hf Hf O O Hf O O Hf O O O O O O Hf Hf O Hf O O O O O Hf Hf Hf O O Hf O Hf O O Hf O O O O O O O O O O Ge V O V O Ge", "tags": "1011010000011000100100010110010101111111100011011001010111101110100100012111122221221221111122111222111211122112121221212111211212122222122112221111111111111", "positions_angstrom": [[2.534, 6.71, 10.174], [8.428, 9.501, 7.394], [1.18, 2.667, 9.617], [0.973, 6.36, 12.859], [6.46, 1.243, 5.917], [3.379, 0.944, 19.02], [7.334, 5.438, 5.634], [0.918, 10.482, 6.432], [5.293, 10.36, 8.162], [8.407, 6.592, 6.093], [3.147, 2.494, 6.0], [6.562, 4.303, 12.977], [6.456, 8.094, 11.056], [2.041, 4.934, 5.971], [6.105, 4.55, 7.884], [6.341, 0.931, 7.51], [5.238, 0.109, 9.732], [0.314, 2.493, 8.244], [7.405, 8.448, 8.089], [1.955, 9.96, 10.182], [0.814, 1.424, 7.154], [8.409, 8.034, 5.262], [5.873, 8.886, 7.701], [4.651, 5.127, 10.157], [0.693, 5.272, 6.838], [5.262, 0.051, 12.645], [5.501, 1.522, 11.822], [3.574, 0.929, 6.046], [9.287, 2.164, 8.638], [5.365, 2.726, 9.531], [3.861, 0.274, 7.521], [3.719, 10.136, 12.3], [2.281, 0.068, 5.534], [0.679, 9.479, 9.276], [0.051, 5.28, 12.088], [6.727, 7.11, 15.693], [0.822, 3.817, 12.197], [1.026, 6.585, 9.618], [9.09, 1.25, 9.962], [7.464, 5.652, 12.958], [2.196, 10.411, 11.76], [7.872, 6.982, 7.585], [10.147, 10.115, 5.483], [5.003, 0.852, 5.248], [6.253, 9.376, 12.074], [0.274, 7.996, 9.722], [0.218, 3.897, 7.503], [5.956, 1.462, 10.286], [1.931, 1.518, 11.81], [9.927, 5.966, 6.067], [1.153, 6.205, 8.066], [4.99, 7.683, 10.478], [7.592, 0.254, 5.257], [1.129, 9.721, 12.734], [3.555, 4.084, 8.011], [7.527, 1.18, 10.235], [3.829, 6.336, 12.417], [7.05, 6.814, 11.867], [0.823, 2.506, 11.218], [6.264, 4.364, 6.252], [3.989, 6.461, 10.81], [9.885, 10.38, 9.656], [0.106, 5.566, 10.48], [4.898, 4.13, 8.925], [9.798, 1.935, 11.253], [6.743, 2.852, 5.803], [3.355, 4.049, 6.386], [9.169, 9.872, 17.399], [0.94, 9.397, 7.636], [4.732, 4.597, 5.697], [8.635, 9.6, 5.785], [7.391, 8.45, 9.743], [4.588, 9.559, 20.937], [2.815, 5.306, 14.753], [0.311, 3.731, 15.378], [8.496, 3.943, 18.944], [5.44, 2.79, 13.843], [7.357, 0.812, 22.697], [2.059, 9.557, 20.731], [0.817, 2.559, 22.319], [7.357, 7.815, 22.708], [0.7, 6.024, 16.956], [7.357, 4.308, 22.703], [4.914, 4.313, 22.745], [2.222, 3.518, 14.942], [4.914, 7.807, 22.748], [4.593, 2.561, 20.932], [0.714, 7.76, 18.784], [1.014, 9.144, 16.754], [8.741, 5.802, 17.161], [0.762, 4.133, 18.659], [4.109, 1.146, 16.14], [6.062, 2.56, 22.326], [9.836, 9.558, 20.94], [1.927, 6.069, 18.569], [6.101, 5.986, 16.827], [7.293, 6.109, 18.56], [4.915, 0.812, 22.748], [7.308, 6.068, 20.748], [6.061, 9.559, 22.329], [3.528, 9.53, 17.368], [3.566, 6.064, 17.309], [4.753, 4.323, 17.312], [0.812, 6.06, 22.322], [2.119, 2.645, 18.64], [9.877, 7.679, 17.018], [10.0, 7.98, 15.04], [3.474, 7.809, 21.217], [6.057, 6.06, 22.329], [7.733, 7.985, 16.654], [2.548, 8.043, 14.495], [8.721, 7.811, 21.23], [5.633, 2.177, 18.057], [7.307, 9.561, 20.744], [7.478, 9.438, 18.529], [4.591, 6.061, 20.929], [10.169, 4.313, 22.75], [2.864, 3.26, 16.837], [2.11, 7.813, 22.695], [0.933, 0.927, 18.195], [9.837, 6.063, 20.936], [9.997, 4.281, 17.092], [1.9, 9.4, 18.546], [7.91, 0.964, 19.094], [3.477, 4.311, 21.214], [3.196, 7.787, 19.11], [0.301, 0.658, 15.335], [2.064, 2.562, 20.731], [8.59, 7.753, 19.098], [2.11, 4.306, 22.688], [4.584, 7.824, 17.366], [3.479, 0.81, 21.214], [8.725, 4.312, 21.228], [10.17, 0.811, 22.748], [9.84, 2.563, 20.936], [0.816, 9.557, 22.321], [3.527, 2.818, 13.636], [8.727, 0.811, 21.226], [2.11, 0.807, 22.685], [6.115, 4.403, 18.829], [0.934, 9.182, 14.659], [2.061, 6.066, 20.735], [10.168, 7.808, 22.752], [7.312, 2.565, 20.742], [3.336, 4.251, 19.117], [9.36, 2.184, 17.016], [7.377, 6.382, 14.43], [9.039, 5.277, 12.644], [6.032, 7.791, 18.756], [5.432, 3.585, 15.63], [5.98, 10.087, 17.402], [2.563, 6.573, 13.607], [4.617, 0.649, 17.54], [5.663, 0.733, 14.041], [10.176, 0.724, 16.906], [5.373, 7.961, 15.517], [7.143, 2.686, 18.928]]}, "structure_after_r2SCAN": {"cell_angstrom": [10.5, 10.5, 28.0], "elements": "O O O O Si O O Si Si Si O O Si O O O O Si Si O O O O O Si Si O Si O O O O O Si Si Si O Si Si Si Si O O O O O O Si O O O O O O O O O O Si Si Si O O Si O O Si O O O Si O O O O O Hf O O Hf O O O O Hf O O O O O O O Hf O Hf O Hf O O Hf O O Hf Hf Hf Hf O Hf Hf O O Hf O O Hf O O O O O O Hf Hf O Hf O O O O O Hf Hf Hf O O Hf O Hf O O Hf O O O O O O O O O O Ge V O V O Ge", "tags": "1011010000011000100100010110010101111111100011011001010111101110100100012111122221221221111122111222111211122112121221212111211212122222122112221111111111111", "positions_angstrom": [[2.562, 6.741, 10.164], [8.428, 9.501, 7.394], [1.198, 2.599, 9.615], [1.032, 6.244, 12.86], [6.46, 1.243, 5.917], [3.525, 0.659, 18.921], [7.334, 5.438, 5.634], [0.918, 10.482, 6.432], [5.293, 10.36, 8.162], [8.407, 6.592, 6.093], [3.147, 2.494, 6.0], [6.635, 4.148, 12.838], [6.51, 8.004, 11.023], [2.041, 4.934, 5.971], [6.105, 4.55, 7.884], [6.341, 0.931, 7.51], [5.24, 0.094, 9.728], [0.314, 2.493, 8.244], [7.405, 8.448, 8.089], [1.997, 9.901, 10.14], [0.814, 1.424, 7.154], [8.409, 8.034, 5.262], [5.873, 8.886, 7.701], [4.654, 5.111, 10.156], [0.693, 5.272, 6.838], [5.324, -0.073, 12.606], [5.561, 1.42, 11.809], [3.574, 0.929, 6.046], [9.287, 2.164, 8.638], [5.36, 2.724, 9.555], [3.861, 0.274, 7.521], [3.779, 10.041, 12.249], [2.281, 0.068, 5.534], [0.689, 9.448, 9.268], [0.131, 5.174, 12.05], [6.834, 6.864, 15.597], [0.905, 3.72, 12.182], [1.056, 6.575, 9.615], [9.1, 1.227, 9.945], [7.529, 5.496, 12.833], [2.247, 10.289, 11.724], [7.872, 6.982, 7.585], [10.147, 10.115, 5.483], [5.003, 0.852, 5.248], [6.326, 9.264, 12.056], [0.273, 7.97, 9.732], [0.218, 3.897, 7.503], [5.972, 1.442, 10.261], [1.907, 1.38, 11.829], [9.927, 5.966, 6.067], [1.153, 6.205, 8.066], [5.028, 7.652, 10.453], [7.592, 0.254, 5.257], [1.228, 9.51, 12.682], [3.555, 4.084, 8.011], [7.537, 1.141, 10.203], [3.888, 6.272, 12.388], [7.096, 6.687, 11.783], [0.848, 2.406, 11.212], [6.264, 4.364, 6.252], [4.011, 6.451, 10.787], [9.91, 10.365, 9.651], [0.203, 5.495, 10.458], [4.898, 4.13, 8.925], [9.802, 1.897, 11.25], [6.743, 2.852, 5.803], [3.355, 4.049, 6.386], [9.301, 9.577, 17.308], [0.94, 9.397, 7.636], [4.732, 4.597, 5.697], [8.635, 9.6, 5.785], [7.431, 8.423, 9.732], [4.724, 9.251, 20.828], [2.875, 5.072, 14.662], [0.401, 3.414, 15.32], [8.638, 3.631, 18.844], [5.554, 2.622, 13.741], [7.493, 0.505, 22.588], [2.195, 9.25, 20.622], [0.953, 2.252, 22.21], [7.492, 7.507, 22.6], [0.808, 5.717, 16.878], [7.492, 4.0, 22.594], [5.049, 4.005, 22.637], [2.305, 3.277, 14.844], [5.049, 7.5, 22.639], [4.728, 2.254, 20.823], [0.847, 7.458, 18.702], [1.143, 8.851, 16.671], [8.848, 5.509, 17.059], [0.896, 3.812, 18.558], [4.172, 0.869, 16.058], [6.198, 2.252, 22.217], [9.971, 9.251, 20.831], [2.055, 5.763, 18.466], [6.211, 5.73, 16.723], [7.408, 5.835, 18.45], [5.05, 0.504, 22.639], [7.444, 5.76, 20.639], [6.196, 9.251, 22.22], [3.663, 9.248, 17.304], [3.682, 5.772, 17.204], [4.883, 4.045, 17.211], [0.947, 5.752, 22.213], [2.262, 2.35, 18.521], [10.001, 7.377, 16.938], [10.076, 7.709, 14.976], [3.609, 7.502, 21.108], [6.192, 5.753, 22.22], [7.843, 7.707, 16.581], [2.647, 7.838, 14.518], [8.856, 7.504, 21.121], [5.763, 1.885, 17.946], [7.442, 9.253, 20.635], [7.59, 9.148, 18.409], [4.726, 5.754, 20.82], [10.305, 4.006, 22.641], [2.987, 3.004, 16.724], [2.246, 7.505, 22.586], [1.058, 0.633, 18.116], [9.972, 5.755, 20.827], [10.094, 3.978, 17.022], [2.022, 9.105, 18.452], [8.033, 0.662, 18.985], [3.612, 4.003, 21.105], [3.321, 7.475, 19.002], [0.428, 0.392, 15.274], [2.199, 2.254, 20.622], [8.715, 7.461, 18.989], [2.246, 3.999, 22.579], [4.698, 7.534, 17.264], [3.614, 0.502, 21.105], [8.86, 4.004, 21.12], [10.306, 0.503, 22.64], [9.975, 2.256, 20.827], [0.951, 9.25, 22.212], [3.646, 2.618, 13.561], [8.863, 0.503, 21.117], [2.246, 0.5, 22.576], [6.261, 4.11, 18.716], [0.996, 8.928, 14.589], [2.196, 5.758, 20.626], [10.303, 7.5, 22.644], [7.448, 2.258, 20.633], [3.48, 3.941, 19.017], [9.45, 1.882, 16.948], [7.481, 6.167, 14.326], [9.1, 5.134, 12.531], [6.146, 7.506, 18.66], [5.603, 3.337, 15.553], [6.109, 9.811, 17.28], [2.636, 6.397, 13.589], [4.734, 0.363, 17.435], [5.759, 0.577, 14.004], [10.291, 0.444, 16.84], [5.482, 7.708, 15.416], [7.274, 2.378, 18.816]]}, "run_times": ["melt and quench of 2 cells with the learned potential PET-MAD, 64 runs (157 atoms): 1,964 to 4,456 s each on 4 vCPUs (AMD EPYC, Intel Xeon).", "r²SCAN relaxation, 128 runs (157 atoms): 90 to 927 s each on 16 vCPUs (AMD EPYC, Intel Xeon).", "HSE06 single point, 4 runs (157 atoms): 409 to 701 s each on 16 vCPUs (AMD EPYC)."]}